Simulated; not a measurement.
{"formula": "Mg3Pd2Ag3", "space_group": "P-62m", "property": "Bader charges", "method": {"name": "r²SCAN, with Bader's analysis of the density", "program": "our DFT code", "known_error": "In our tests on over 100 crystals, our DFT code's and VASP's mean charges of an element differed by 0.01 e in the median, and by about 0.3 e at most, in perchlorates, where our DFT code's match a calculation with all the electrons."}, "notes": ["A Bader charge is not an oxidation state: in a salt it's usually smaller, and in an alloy it also counts how the atoms share the space.", "Our own script averages the atoms' charges, and gives any maximum of the density on a bond between two like atoms of a non-metal or metalloid to those atoms.", "Electrons between the atoms, as in an electride, count as an atom's unless the density has a maximum there."], "values": {"mean_charges_e": {"Mg": 1.57, "Pd": -1.55, "Ag": -0.54}, "mean_basin_volumes_Å3": {"Mg": 5.9, "Pd": 25.6, "Ag": 22.8}}, "structure": {"cell": {"a": 7.287, "c": 2.984}, "sites": [["Mg", "3f", 0.406, 0, 0], ["Pd", "2d", "1/3", "2/3", 0.5], ["Ag", "3g", 0.7715, 0, 0.5]], "relaxed_in": "r²SCAN", "starting_structure": "a calculated one from the Alexandria database"}, "ground_state": {"method": "r²SCAN", "program": "our DFT code", "energy_above_hull_meV_per_atom": 69, "magnetic_order": "none"}, "run_times": {"this_property": ["Our DFT code, r²SCAN single point with Bader charges (8 atoms, 833 k-points): 30 s on 4 vCPUs (AMD EPYC)."]}}